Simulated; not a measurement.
{"formula": "Tm2S3", "space_group": "R-3c", "property": "lattice thermal conductivity", "of": {"temperature_K": 600}, "method": {"name": "the phonons' Boltzmann equation with three-phonon, four-phonon and isotope scattering, and wave-like tunnelling between branches, on forces from r²SCAN", "program": "Our DFT code, phono3py 4.13 and FourPhonon 1.3, with our own scripts for the force constants", "known_error": "In our test of r²SCAN near 300 K on 44 crystals that are bonded in three dimensions, it lay typically 13% above single crystals' measured values and 50% above polycrystals', and one in ten was off by a factor of 2."}, "notes": ["The conductivity is a mean over directions, for the perfect lattice as it is at 0 K, whether or not that survives to this temperature.", "The force constants were fitted to the forces in 96 randomly displaced supercells, with Born charges found by perturbation theory in our DFT code with r²SCAN.", "The strongest bonds set the cubic forces' share, which says little of a loosely held atom.", "The carriers' medians are weighted by the heat that each mode carries, and that of the free path needn't be the product of the other two. These medians follow whichever modes still carry the heat, so more scattering can raise them.", "Branches are counted from the lowest at each wavevector.", "The phonons' mesh has 1,089 wavevectors, and a listed mode's share of the heat is that of all its equivalent wavevectors together. The modes nearest Γ also stand for the longer waves that the mesh misses, so their shares, and those of the lowest frequencies, depend on the mesh.", "Tunnelling between branches is in the conductivity, and is left out of the shares of the heat and of the medians.", "The 4f levels of Tm, which scatter phonons and hold heat in a real crystal, are left out.", "Wavevectors q are in the reciprocal axes of the conventional cell.", "Our tests of these vibrations against measurement had no crystal with a partly filled 4f shell in the core.", "The remaining notes are on the crystal's structure and ground state.", "A real form can lie above another if it is made at high pressure or temperature. DFT can also misrank two forms, as r²SCAN puts rutile above anatase, and hcp Co above bcc.", "Tm is calculated as trivalent, with its 4f electrons held in the core, so their moment and levels are left out. Its PAW file is pslibrary's, regenerated with an added f projector that was set by agreement with VASP.", "Tm's empty 4f level may really lie below the conduction band, and narrow the gap.", "The gap in r²SCAN is usually too narrow, unless a real 4f level lies inside it."], "caution": "The crystal's structure or ground state is in some doubt; see the notes after the results.", "structure": {"cell": {"a": 6.765, "c": 18.269}, "sites": [["Tm", "12c", 0, 0, 0.1506], ["S", "18e", 0.3031, 0, 0.25]], "relaxed_in": "r²SCAN", "starting_structure": "a measured one from the Crystallography Open Database"}, "values": {"conductivity_W_per_m_K": 3.0, "conductivity_by_axis_W_per_m_K": {"a": 2.7, "b": 2.7, "c": 3.4}, "isotopically_pure_conductivity_W_per_m_K": 3.0, "conductivity_in_100_nm_grains_W_per_m_K": 1.9, "conductivity_by_axis_within_one_100_nm_grain_W_per_m_K": {"a": 1.8, "b": 1.8, "c": 2.1}, "frequency_below_which_heat_is_carried_in_100_nm_grains_cm-1": {"50%": 50, "90%": 122}, "percent_of_heat_by_the_lowest_three_branches_in_100_nm_grains": 65, "lattice_thermal_diffusivity_mm2_per_s": 1.8, "isochoric_heat_capacity_MJ_per_m3_K": 1.68, "heat_carriers": {"median_free_path_nm": 55, "median_speed_km_per_s": 2.2, "median_lifetime_ps": 18, "percent_of_heat_capacity_that_carries_half_the_heat": 0.53}, "frequency_below_which_heat_is_carried_cm-1": {"50%": 36, "90%": 103}, "percent_of_heat_by_frequency_cm-1": {"0 to 20": 18, "20 to 40": 36, "40 to 60": 22, "60 to 80": 8, "80 to 100": 5, "100 to 120": 4, "120 to 140": 3, "over 140": 4}, "percent_of_heat_by_branch": {"1": 28, "2": 19, "3": 31, "4": 2, "5": 1, "6": 2, "7 to 30": 16}, "modes_that_carry_the_most_heat": [{"branch": 3, "at": "q = (1/11, 0, 0)", "equivalent_wavevectors": 6, "frequency_cm-1": 24, "speed_km_per_s": 4.5, "lifetime_ps": 74, "percent_of_heat": 8.2}, {"branch": 3, "at": "q = (0, 0, 1/3)", "equivalent_wavevectors": 2, "frequency_cm-1": 26, "speed_km_per_s": 4.2, "lifetime_ps": 120, "percent_of_heat": 5.2}, {"branch": 1, "at": "q = (1/11, 0, 0)", "equivalent_wavevectors": 6, "frequency_cm-1": 11, "speed_km_per_s": 2.1, "lifetime_ps": 150, "percent_of_heat": 3.7}, {"branch": 1, "at": "q = (1/11, 0, 1/3)", "equivalent_wavevectors": 6, "frequency_cm-1": 18, "speed_km_per_s": 2.2, "lifetime_ps": 120, "percent_of_heat": 3.3}, {"branch": 3, "at": "q = (1/11, 0, 1/3)", "equivalent_wavevectors": 6, "frequency_cm-1": 36, "speed_km_per_s": 4.3, "lifetime_ps": 26, "percent_of_heat": 2.8}, {"branch": 1, "at": "q = (0, 1/11, 1/3)", "equivalent_wavevectors": 6, "frequency_cm-1": 18, "speed_km_per_s": 2.2, "lifetime_ps": 100, "percent_of_heat": 2.7}, {"branch": 3, "at": "q = (1/11, 1/11, 0)", "equivalent_wavevectors": 6, "frequency_cm-1": 40, "speed_km_per_s": 4.3, "lifetime_ps": 26, "percent_of_heat": 2.2}, {"branch": 2, "at": "q = (1/11, 0, 0)", "equivalent_wavevectors": 6, "frequency_cm-1": 13, "speed_km_per_s": 2.5, "lifetime_ps": 66, "percent_of_heat": 2.2}], "heat_capacity_weighted_anharmonic_linewidth_percent_of_frequency": 3.9, "cubic_forces_at_classical_thermal_displacements_percent_of_harmonic": 26, "four_phonon_percent_of_heat_carrying_phonons_scattering": 11, "tunnelling_percent_of_conductivity": 6}, "ground_state": {"method": "r²SCAN", "program": "our DFT code", "energy_above_hull_meV_per_atom": 13, "magnetic_order_without_4f_moments": "none"}, "notes_on_the_results": {"notes": ["The conductivity would be 12% higher without four-phonon scattering, and unchanged in the relaxation-time approximation.", "Our own correction for the longest sound waves, which phono3py's mesh samples poorly, gives 14% of the conductivity.", "The grains' walls are taken to scatter every phonon. The conductivity in grains includes 0.19 W/(m K) of tunnelling, which was calculated again with the walls' scattering added to the modes' widths. The values by axis within one grain include tunnelling.", "Tunnelling isn't calculated again for the mean values without four-phonon scattering and with one isotope of each element, but is held at 0.18 W/(m K).", "By the fitted force constants, the lowest optical mode at Γ is 72 cm⁻¹, moving the atoms mostly along c, with 89% of its kinetic energy on Tm and 11% on S; and the lowest mode of the waves that double the cell, at q = (0, 1/2, 1), is 50 cm⁻¹, with 81% of its kinetic energy on Tm and 19% on S. A mode can be low because its atoms are heavy, so these shares needn't show which atom is held most loosely.", "A separate calculation of its harmonic spectrum, by frozen waves, found no imaginary mode at its own wavevectors.", "The remaining notes are on the crystal's structure and ground state.", "The crystal lies 13 meV per atom above another structure of this formula, a measured one (COD 1537163) in space group Ia-3."]}, "run_times": {"this_property": ["Drawing of randomly displaced supercells: 1 s on 4 vCPUs (AMD EPYC).", "Our DFT code, r²SCAN single point, 86 runs: from 10 s (50 atoms, 6 k-points) to 58 s (50 atoms, 12 k-points) on 16 vCPUs, summing to 22 min.", "Our DFT code, r²SCAN single point, 14 runs (30 atoms): from 17 s (9 k-points) to 25 s (12 k-points) on 4 vCPUs (Intel Xeon), summing to 5.0 min.", "Our DFT code, r²SCAN DFPT permittivity and Born charges with their ground state (10 atoms, 50 k-points, 72-point k-mesh for the field's response in a reduced basis, 600-point k-mesh for the sum of the electric susceptibility): 68 s on 16 vCPUs (AMD EPYC).", "phono3py and FourPhonon, phonon Boltzmann transport with three-phonon scattering and randomly sampled four-phonon processes, after a fit of force constants to given forces (10 atoms, 1,089 three-phonon q-points): 4.3 min on 16 vCPUs (AMD EPYC).", "Together these used 7.6 vCPU-hours."]}}